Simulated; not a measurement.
{"material": "amorphous SiO₂/largely crystalline HfO₂ with an oxide layer of 75% Ba and 25% Sr", "family": "dipole layers between amorphous silica and largely crystalline hafnia", "design": {"dopant": "Sr", "codopant": "Ba", "share": 75}, "added_cations_1e14_per_cm2": {"Ba": 5.44, "Sr": 1.81}, "method": "Learned potentials made this structure. NEP89 quenched the two films, and PET-MAD relaxed them, and then, with every mass set to 25 u, melted the middle of the stack at 5000 K, held it at 3200 K for 4.5 ps, cooled it to 1400 K in 9 ps and then to 100 K, and relaxed it. r²SCAN at 500 eV (PAW, Γ point, dipole correction) then relaxed it for up to 12 steps, towards 0.12 eV/Å. Atoms tagged 0 stayed where the potentials put them, and those tagged 2 moved as one body. The undoped stacks' and crystalline oxides' values were calculated beforehand in the DFT code, with the same PAW files. A threshold shift is the vacuum step of a blank, which is the same stack with a layer of HfO₂, less this stack's.", "check_against_measurements": "This method missed its check: for six elements, differences between mean shifts were 0.32 V off, where 0.25 was allowed and predicting no change gives 0.44. That supports a large change's direction, and not its size. The other quantities are unchecked. No measured shift was compared for Ba. Measured with Sr alone, in other stacks: the most negative of five caps of unknown dose (Kirsch et al., Applied Physics Letters, 2008), whose shifts were 0.25 to 0.6 V in size (Sivasubramani et al., VLSI Symposium 2007).", "limits": "There is no silicon channel, gate metal or fixed charge, and the layer was put at the interface by hand. The potentials have no explicit long-range electrostatics. PET-MAD's energies favour large dipoles more than r²SCAN's do, so it probably exaggerates differences between layers. The slab's free faces can set its gap. The melt's height is fixed by an assumed volume for each oxide, which the added thickness mostly repeats.", "note": "This is one small glass. Its step scatters from glass to glass by 0.6 to 1.2 V, depending on the layer, so only the mean of many is a prediction. A state's shares are as the DFT code divides it among the atoms, and another division would give other shares.", "zero_of_the_shifts": "The blank only adds HfO₂ to HfO₂, which should shift nothing, yet its vacuum step lies 0.26 ± 0.05 V from that of the stack with no layer, for an unknown cause. So the zero of these shifts is unsure by about that much, and those from the blank were mostly more negative than the measured ones.", "threshold_shift_of_all_cells_V": {"mean": -1.369, "standard_error": 0.078, "cells": 128, "mean_from_the_stack_with_no_layer": -1.104}, "r2SCAN": {"vacuum_step_hafnia_less_silica_eV": 1.134, "slab_gap_eV": 2.301, "highest_filled_state_shares": {"Si": 0.0, "O": 0.88, "Hf": 0.01, "Sr": 0.05, "Ba": 0.06}, "lowest_empty_state_shares": {"Si": 0.4, "O": 0.58, "Hf": 0.0, "Sr": 0.0, "Ba": 0.01}, "threshold_shift_V": -3.276, "largest_force_left_eV_per_angstrom": 0.404, "dopants": {"Ba": {"effective_coordination_number": 5.39, "oxygen_bond_angstrom": 2.699, "share_of_its_oxygens_on_Si": 0.62, "share_of_its_oxygens_on_Hf": 0.56}, "Sr": {"effective_coordination_number": 4.0, "oxygen_bond_angstrom": 2.43, "share_of_its_oxygens_on_Si": 0.75, "share_of_its_oxygens_on_Hf": 0.25}}, "Si_O_Si_bridges": 39, "oxygens_on_one_Si": 17, "O_O_bonds": 0}, "structure_from_the_learned_potentials": {"cell_angstrom": [10.5, 10.5, 30.0], "elements": "Si Si O O O Si O Si Si O O Si O O Si O O O O O O Si O O Si Si Si Si O O O Si O O O O Si O Si O O O O O Si O O O Si O O Si O Si O O Si O O O Si O Si O O O O O Si O Si O Hf O Hf O O O O O O O O O Hf Hf Hf Hf O O O O O O O Hf Hf Hf O O O O O Hf Hf O O O O Hf O Hf O O O Hf O Hf Hf O Hf O O Hf O O O O Hf Hf Hf O Hf O O O O O Hf O Hf O O O O Sr Ba O O Ba Ba O Sr O Ba O Ba Ba O O", "tags": "1101001110111000010010110100001001100010000000110111110001011111001110111111111111212121212221121122212222212222121221221212122121211121211112221111111111111111", "positions_angstrom": [[8.065, 5.624, 15.13], [5.6, 7.486, 9.716], [6.332, 1.3, 5.425], [10.437, 2.036, 16.611], [5.314, 8.679, 8.633], [4.929, 1.329, 6.279], [1.813, 3.935, 16.574], [7.949, 2.717, 10.349], [9.47, 9.387, 13.193], [9.841, 3.925, 7.152], [8.294, 5.374, 13.556], [5.006, 9.621, 11.587], [3.569, 4.116, 11.15], [1.359, 10.039, 5.672], [8.41, 9.022, 7.619], [3.289, 8.158, 5.852], [5.456, 6.79, 6.648], [9.376, 2.792, 11.202], [3.045, 9.826, 7.865], [9.927, 9.384, 7.19], [4.501, 6.399, 10.241], [8.284, 3.799, 7.614], [1.524, 2.285, 11.483], [6.089, 0.285, 11.988], [10.483, 0.13, 6.317], [6.627, 3.486, 16.808], [7.74, 1.018, 6.2], [6.879, 6.454, 7.343], [4.402, 2.863, 6.359], [0.426, 1.409, 7.187], [10.338, 0.545, 10.173], [3.821, 6.833, 6.631], [3.861, 0.31, 5.589], [6.871, 6.679, 15.603], [6.025, 2.283, 13.756], [8.003, 7.577, 7.014], [0.567, 2.962, 7.578], [3.082, 6.84, 8.11], [0.243, 2.095, 10.532], [7.867, 2.301, 7.186], [8.279, 9.181, 9.211], [9.19, 0.723, 5.446], [6.716, 6.516, 8.962], [3.444, 5.372, 6.005], [4.472, 10.071, 8.638], [1.948, 3.514, 7.004], [1.748, 1.753, 18.367], [4.108, 1.848, 12.014], [2.856, 9.693, 6.234], [5.99, 8.302, 11.063], [6.613, 2.857, 11.246], [3.568, 5.113, 9.914], [4.268, 10.253, 10.221], [5.726, 1.853, 12.266], [8.104, 3.951, 9.206], [0.556, 2.949, 9.196], [3.469, 4.04, 6.954], [8.272, 9.018, 14.251], [7.447, 10.14, 6.981], [3.98, 9.151, 12.676], [0.958, 2.968, 17.508], [2.662, 3.449, 13.561], [1.64, 6.705, 8.832], [0.234, 7.256, 8.692], [3.98, 4.497, 8.459], [5.157, 0.792, 7.812], [1.981, 5.6, 9.931], [7.904, 1.185, 9.792], [2.91, 2.93, 12.084], [7.414, 4.981, 6.918], [8.809, 10.394, 10.247], [8.664, 9.811, 11.741], [7.764, 3.529, 20.133], [2.097, 6.449, 14.461], [7.6, 7.181, 19.977], [7.657, 1.451, 19.486], [10.319, 8.097, 12.72], [5.126, 3.905, 16.439], [8.759, 10.211, 17.069], [4.76, 0.765, 18.239], [6.04, 3.23, 20.966], [9.575, 2.831, 20.942], [2.414, 9.594, 24.566], [5.906, 7.874, 21.018], [2.412, 2.91, 23.041], [6.786, 0.265, 17.931], [5.911, 8.159, 23.046], [0.324, 10.403, 16.792], [4.162, 6.755, 22.56], [7.134, 9.48, 19.524], [9.413, 9.59, 24.571], [7.661, 9.277, 22.754], [2.411, 1.534, 24.513], [9.164, 8.378, 20.913], [8.428, 5.412, 20.225], [4.164, 0.244, 24.138], [5.67, 7.385, 17.31], [0.934, 5.119, 20.41], [2.412, 6.784, 24.516], [0.662, 9.277, 22.75], [0.665, 6.756, 22.559], [6.794, 1.857, 16.614], [0.662, 4.027, 22.748], [5.912, 2.911, 23.041], [7.663, 0.243, 24.139], [2.41, 4.342, 24.567], [7.66, 6.757, 22.56], [2.416, 8.114, 20.974], [4.161, 1.506, 22.557], [7.662, 5.494, 24.139], [0.664, 1.505, 22.555], [9.412, 2.91, 23.04], [6.962, 3.84, 18.337], [5.913, 4.338, 24.57], [0.025, 8.692, 15.902], [4.162, 5.494, 24.142], [7.663, 1.506, 22.556], [8.503, 8.283, 16.171], [0.663, 5.493, 24.138], [9.413, 6.781, 24.514], [0.878, 1.73, 20.343], [4.162, 4.028, 22.753], [0.457, 6.827, 19.605], [9.412, 8.16, 23.045], [2.119, 3.157, 20.933], [4.165, 9.28, 22.749], [9.412, 1.53, 24.509], [2.816, 5.575, 20.001], [2.413, 8.16, 23.044], [3.052, 10.258, 18.447], [0.663, 0.244, 24.137], [3.943, 8.45, 18.692], [4.132, 7.166, 20.329], [10.021, 0.146, 20.28], [5.912, 9.588, 24.575], [4.124, 6.918, 16.338], [9.413, 4.34, 24.568], [6.34, 9.199, 16.727], [8.138, 0.034, 20.805], [2.391, 10.391, 16.47], [0.65, 8.795, 20.26], [5.913, 1.528, 24.508], [7.663, 4.028, 22.751], [5.909, 6.779, 24.516], [9.388, 6.328, 15.771], [1.9, 8.712, 13.877], [4.252, 3.477, 19.23], [2.127, 0.114, 20.262], [0.453, 3.834, 18.856], [1.694, 6.788, 17.074], [8.687, 6.745, 11.449], [7.767, 4.137, 15.803], [0.699, 4.721, 14.45], [0.987, 9.303, 18.358], [3.999, 1.826, 15.4], [5.596, 6.345, 19.077], [4.431, 5.641, 14.278], [8.396, 1.679, 14.592], [7.876, 7.413, 18.008], [10.359, 0.093, 13.796]]}, "structure_after_r2SCAN": {"cell_angstrom": [10.5, 10.5, 30.0], "elements": "Si Si O O O Si O Si Si O O Si O O Si O O O O O O Si O O Si Si Si Si O O O Si O O O O Si O Si O O O O O Si O O O Si O O Si O Si O O Si O O O Si O Si O O O O O Si O Si O Hf O Hf O O O O O O O O O Hf Hf Hf Hf O O O O O O O Hf Hf Hf O O O O O Hf Hf O O O O Hf O Hf O O O Hf O Hf Hf O Hf O O Hf O O O O Hf Hf Hf O Hf O O O O O Hf O Hf O O O O Sr Ba O O Ba Ba O Sr O Ba O Ba Ba O O", "tags": "1101001110111000010010110100001001100010000000110111110001011111001110111111111111212121212221121122212222212222121221221212122121211121211112221111111111111111", "positions_angstrom": [[8.53, 6.31, 15.041], [5.643, 7.503, 9.726], [6.332, 1.3, 5.425], [11.053, 2.642, 16.66], [5.314, 8.679, 8.633], [4.929, 1.329, 6.279], [2.371, 4.583, 16.46], [8.007, 2.737, 10.361], [9.698, 9.77, 12.998], [9.841, 3.925, 7.152], [8.611, 6.042, 13.456], [5.146, 9.674, 11.553], [3.764, 3.992, 11.049], [1.359, 10.039, 5.672], [8.41, 9.022, 7.619], [3.289, 8.158, 5.852], [5.456, 6.79, 6.648], [9.444, 2.774, 11.191], [3.045, 9.826, 7.865], [9.927, 9.384, 7.19], [4.542, 6.42, 10.256], [8.284, 3.799, 7.614], [1.706, 2.267, 11.374], [6.189, 0.37, 11.87], [10.483, 0.13, 6.317], [7.268, 4.154, 16.73], [7.74, 1.018, 6.2], [6.879, 6.454, 7.343], [4.402, 2.863, 6.359], [0.426, 1.409, 7.187], [10.386, 0.548, 10.088], [3.821, 6.833, 6.631], [3.861, 0.31, 5.589], [7.363, 7.333, 15.599], [6.43, 2.265, 13.79], [8.003, 7.577, 7.014], [0.567, 2.962, 7.578], [3.082, 6.84, 8.11], [0.331, 2.066, 10.559], [7.867, 2.301, 7.186], [8.279, 9.181, 9.211], [9.19, 0.723, 5.446], [6.716, 6.516, 8.962], [3.444, 5.372, 6.005], [4.472, 10.071, 8.638], [1.948, 3.514, 7.004], [2.469, 2.484, 18.318], [4.228, 1.948, 12.356], [2.856, 9.693, 6.234], [6.098, 8.346, 11.019], [6.675, 2.902, 11.249], [3.658, 5.09, 9.938], [4.286, 10.266, 10.223], [5.886, 1.899, 12.357], [8.104, 3.951, 9.206], [0.556, 2.949, 9.196], [3.469, 4.04, 6.954], [8.674, 9.695, 14.272], [7.447, 10.14, 6.981], [4.235, 9.131, 12.698], [1.584, 3.636, 17.474], [2.597, 3.742, 13.434], [1.72, 6.75, 8.967], [0.351, 7.41, 8.956], [3.98, 4.497, 8.459], [5.157, 0.792, 7.812], [2.079, 5.611, 10.017], [7.949, 1.231, 9.73], [2.993, 2.986, 12.11], [7.414, 4.981, 6.918], [8.848, 10.444, 10.175], [8.67, 9.801, 11.622], [8.475, 4.234, 20.015], [2.53, 7.074, 14.431], [8.308, 7.881, 19.952], [8.352, 2.169, 19.391], [10.548, 8.428, 12.695], [5.766, 4.577, 16.366], [9.331, 10.892, 17.043], [5.396, 1.478, 18.18], [6.769, 3.951, 20.877], [10.283, 3.518, 20.86], [3.134, 10.306, 24.486], [6.613, 8.548, 20.935], [3.132, 3.622, 22.96], [7.404, 0.952, 17.895], [6.632, 8.871, 22.966], [0.914, 11.05, 16.951], [4.882, 7.468, 22.48], [7.806, 10.209, 19.505], [10.134, 10.302, 24.49], [8.382, 9.99, 22.673], [3.132, 2.246, 24.432], [9.864, 9.089, 20.843], [9.155, 6.114, 20.158], [4.884, 0.957, 24.057], [6.203, 8.059, 17.313], [1.601, 5.796, 20.386], [3.133, 7.497, 24.435], [1.382, 9.99, 22.67], [1.385, 7.469, 22.479], [7.455, 2.533, 16.588], [1.382, 4.74, 22.667], [6.632, 3.623, 22.96], [8.384, 0.956, 24.058], [3.13, 5.055, 24.487], [8.381, 7.47, 22.479], [3.137, 8.82, 20.898], [4.881, 2.219, 22.476], [8.383, 6.206, 24.059], [1.385, 2.218, 22.474], [10.133, 3.622, 22.96], [7.663, 4.571, 18.232], [6.634, 5.051, 24.489], [0.575, 9.494, 15.815], [4.882, 6.206, 24.061], [8.384, 2.218, 22.476], [9.02, 8.973, 16.154], [1.383, 6.206, 24.058], [10.133, 7.493, 24.433], [1.577, 2.427, 20.281], [4.883, 4.74, 22.672], [1.13, 7.505, 19.579], [10.133, 8.872, 22.964], [2.82, 3.859, 20.856], [4.886, 9.992, 22.669], [10.133, 2.242, 24.429], [3.466, 6.275, 19.938], [3.134, 8.873, 22.963], [3.733, 10.932, 18.393], [1.384, 0.957, 24.056], [4.705, 9.143, 18.629], [4.822, 7.834, 20.279], [10.718, 0.843, 20.057], [6.632, 10.3, 24.494], [4.654, 7.54, 16.361], [10.133, 5.053, 24.487], [6.968, 9.849, 16.705], [8.855, 0.777, 20.708], [2.96, 11.099, 16.472], [1.349, 9.457, 20.23], [6.634, 2.24, 24.427], [8.383, 4.74, 22.67], [6.63, 7.492, 24.435], [9.879, 7.036, 15.604], [2.086, 9.296, 13.794], [4.955, 4.21, 19.176], [2.803, 0.794, 20.181], [1.1, 4.534, 18.792], [2.22, 7.404, 17.046], [9.04, 7.066, 11.284], [8.37, 4.785, 15.668], [1.085, 5.378, 14.431], [1.71, 9.85, 18.321], [4.353, 2.648, 15.454], [6.202, 6.948, 19.022], [4.916, 6.662, 14.107], [8.935, 2.108, 14.542], [8.501, 8.099, 17.981], [10.599, 0.598, 13.098]]}, "run_times": ["melt and quench of 2 cells with the learned potential PET-MAD, 64 runs (160 atoms): 3,698 to 8,943 s each on 4 vCPUs (AMD EPYC, Intel Xeon).", "r²SCAN relaxation, 128 runs (160 atoms): 133 to 767 s each on 16 vCPUs (AMD EPYC, Intel Xeon).", "HSE06 single point, 4 runs (160 atoms): 456 to 1,087 s each on 16 vCPUs (AMD EPYC, Intel Xeon)."]}